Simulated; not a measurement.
{"formula": "La2Au3As3", "space_group": "P6_3/mcm", "property": "Bader charges", "method": {"name": "r²SCAN+rVV10, with Bader's analysis of the density", "program": "our DFT code", "known_error": "In our tests on over 100 crystals, our DFT code's and VASP's mean charges of an element differed by 0.01 e in the median, and by about 0.3 e at most, in perchlorates, where our DFT code's match a calculation with all the electrons."}, "notes": ["A Bader charge is not an oxidation state: in a salt it's usually smaller, and in an alloy it also counts how the atoms share the space.", "Our own script averages the atoms' charges, and gives any maximum of the density on a bond between two like atoms of a non-metal or metalloid to those atoms.", "Electrons between the atoms, as in an electride, count as an atom's unless the density has a maximum there.", "The values leave out spin–orbit coupling."], "values": {"mean_charges_e": {"La": 1.72, "Au": -0.55, "As": -0.59}, "mean_basin_volumes_Å3": {"La": 21.4, "Au": 27.2, "As": 26.2}}, "structure": {"cell": {"a": 7.631, "c": 8.087}, "sites": [["La", "4d", "1/3", "2/3", 0], ["Au", "6g", 0.3286, 0, 0.25], ["As", "6g", 0.6669, 0, 0.25]], "relaxed_in": "r²SCAN+rVV10", "starting_structure": "a calculated one from the Alexandria database"}, "ground_state": {"method": "r²SCAN+rVV10", "program": "our DFT code", "energy_above_hull_meV_per_atom": 108, "magnetic_order": "none"}, "run_times": {"this_property": ["Our DFT code, r²SCAN+rVV10 single point with Bader charges (16 atoms, 294 k-points): 27 s on 16 vCPUs (Intel Xeon)."]}}